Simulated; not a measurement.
{"formula": "Yb(IO3)3·2H2O", "space_group": "P-1", "property": "electric field gradients and quadrupole couplings", "method": {"name": "r²SCAN+rVV10", "program": "dft", "known_error": "In our tests on 74 crystals, none a known magnet or with a U, 83 quadrupole couplings lay typically 10% from the measured ones, but small ones can be far off, and in four salts with nearly degenerate d orbitals Fe's Mössbauer splittings were mostly 1.6 to 3 times too large."}, "notes": ["The gradients are for atoms at rest. Vzz is the tensor's principal value of largest size. A coupling is the size of eQVzz/h, for the isotope's tabulated quadrupole moment Q (Stone, IAEA, INDC(NDS)-0833, 2021). A site's number counts its element's sites in the structure's order.", "Spin–orbit coupling is left out, which can move the gradients at and beside Yb and I. In our tests it moved some heavy elements' by next to nothing, and Bi's in Bi₂Se₃ by over half.", "The gradients are those of the magnetic state, whose order, uneven filling of the orbitals or slight distortion can give a site a gradient or an asymmetry that the structure's symmetry forbids. Where it makes a site's atoms differ, the largest is given. An NQR line leaves out the hyperfine field of that order, which would split it.", "Our tests had no ²H. Where water or a CH₃, NH₃ or NH₄ group turns, a measured coupling is an average, and can be far smaller.", "The remaining notes are on the crystal's structure and ground state.", "r²SCAN binds trivalent Yb too weakly, by about 0.6 eV for each Yb atom beyond its usual error, and divalent YbCl₂ by 0.4, in our tests against measurement. It also puts Yb's filled 4f levels too high, which narrows the gap of a compound of divalent Yb or closes it.", "Beside the open 4f shell of trivalent Ce, Eu or Yb, the gap in r²SCAN+rVV10 usually opens at the 4f levels, and was 4 to 8 times too narrow in our tests on five oxides.", "With spin–orbit coupling a gap in r²SCAN+rVV10 is usually too narrow, so it needn't be nearer the real one than the gap without.", "r²SCAN+rVV10 can choose the wrong magnetic order, or give one to a crystal that really has none."], "caution": "Some of these results are doubtful; see the notes after them.", "values": {"sites": {"Yb": {"Vzz_1e21_V_per_m2": null}, "H1": {"Vzz_1e21_V_per_m2": 3.57, "asymmetry": 0.12, "isotope": "2H", "quadrupole_coupling_size_MHz": 0.246, "highest_NQR_line_MHz": 0.192}, "H2": {"Vzz_1e21_V_per_m2": 3.46, "asymmetry": 0.11, "isotope": "2H", "quadrupole_coupling_size_MHz": 0.239, "highest_NQR_line_MHz": 0.186}, "H3": {"Vzz_1e21_V_per_m2": 4.03, "asymmetry": 0.11, "isotope": "2H", "quadrupole_coupling_size_MHz": 0.279, "highest_NQR_line_MHz": 0.217}, "H4": {"Vzz_1e21_V_per_m2": 3.34, "asymmetry": 0.12, "isotope": "2H", "quadrupole_coupling_size_MHz": 0.231, "highest_NQR_line_MHz": 0.18}, "I1": {"Vzz_1e21_V_per_m2": -54.8, "asymmetry": 0.08, "Vzz_axis": "at 57° to its shortest bond (to O)", "isotope": "127I", "quadrupole_coupling_size_MHz": 912, "highest_NQR_line_MHz": 273}, "I2": {"Vzz_1e21_V_per_m2": -55.6, "asymmetry": 0.06, "Vzz_axis": "at 59° to its shortest bond (to O)", "isotope": "127I", "quadrupole_coupling_size_MHz": 926, "highest_NQR_line_MHz": 277}, "I3": {"Vzz_1e21_V_per_m2": -55.0, "asymmetry": 0.05, "Vzz_axis": "at 59° to its shortest bond (to O)", "isotope": "127I", "quadrupole_coupling_size_MHz": 915, "highest_NQR_line_MHz": 274}, "O1": {"Vzz_1e21_V_per_m2": 14.5, "asymmetry": 0.16, "isotope": "17O", "quadrupole_coupling_size_MHz": 8.96, "highest_NQR_line_MHz": 2.67}, "O2": {"Vzz_1e21_V_per_m2": 13.8, "asymmetry": 0.25, "isotope": "17O", "quadrupole_coupling_size_MHz": 8.57, "highest_NQR_line_MHz": 2.54}, "O3": {"Vzz_1e21_V_per_m2": 14.2, "asymmetry": 0.18, "isotope": "17O", "quadrupole_coupling_size_MHz": 8.77, "highest_NQR_line_MHz": 2.61}, "O4": {"Vzz_1e21_V_per_m2": 14.2, "asymmetry": 0.04, "isotope": "17O", "quadrupole_coupling_size_MHz": 8.79, "highest_NQR_line_MHz": 2.64}, "O5": {"Vzz_1e21_V_per_m2": -14.9, "asymmetry": 0.7, "isotope": "17O", "quadrupole_coupling_size_MHz": 9.2, "highest_NQR_line_MHz": 2.56}, "O6": {"Vzz_1e21_V_per_m2": 13.6, "asymmetry": 0.08, "isotope": "17O", "quadrupole_coupling_size_MHz": 8.45, "highest_NQR_line_MHz": 2.53}, "O7": {"Vzz_1e21_V_per_m2": -12.5, "asymmetry": 0.84, "isotope": "17O", "quadrupole_coupling_size_MHz": 7.75, "highest_NQR_line_MHz": 2.1}, "O8": {"Vzz_1e21_V_per_m2": 14.1, "asymmetry": 0.05, "isotope": "17O", "quadrupole_coupling_size_MHz": 8.73, "highest_NQR_line_MHz": 2.62}, "O9": {"Vzz_1e21_V_per_m2": 13.2, "asymmetry": 0.43, "isotope": "17O", "quadrupole_coupling_size_MHz": 8.19, "highest_NQR_line_MHz": 2.38}, "O10": {"Vzz_1e21_V_per_m2": 15.0, "asymmetry": 0.1, "isotope": "17O", "quadrupole_coupling_size_MHz": 9.31, "highest_NQR_line_MHz": 2.79}, "O11": {"Vzz_1e21_V_per_m2": 14.6, "asymmetry": 0.27, "isotope": "17O", "quadrupole_coupling_size_MHz": 9.02, "highest_NQR_line_MHz": 2.67}}}, "structure": {"cell": {"a": 6.934, "b": 7.086, "c": 10.423, "alpha": 94.25, "beta": 104.67, "gamma": 109.5}, "sites": [["Yb", "2i", 0.109, 0.413, 0.2886], ["H", "2i", 0.1218, 0.256, 0.9004], ["H", "2i", 0.1968, 0.0721, 0.8918], ["H", "2i", 0.1777, 0.0287, 0.3133], ["H", "2i", 0.2882, 0.0943, 0.202], ["I", "2i", 0.2794, 0.725, 0.0384], ["I", "2i", 0.2804, 0.3554, 0.6655], ["I", "2i", 0.3117, 0.8489, 0.5706], ["O", "2i", 0.0819, 0.628, 0.1288], ["O", "2i", 0.0883, 0.8546, 0.6302], ["O", "2i", 0.1026, 0.804, 0.9114], ["O", "2i", 0.1478, 0.7354, 0.3965], ["O", "2i", 0.226, 0.1411, 0.2671], ["O", "2i", 0.2271, 0.5629, 0.7479], ["O", "2i", 0.2434, 0.2194, 0.8937], ["O", "2i", 0.2894, 0.468, 0.5138], ["O", "2i", 0.3905, 0.1114, 0.5408], ["O", "2i", 0.4386, 0.9702, 0.1417], ["O", "2i", 0.4336, 0.5476, 0.2455]], "relaxed_in": "r²SCAN+rVV10", "starting_structure": "a measured one from the Crystallography Open Database"}, "ground_state": {"method": "r²SCAN+rVV10", "program": "dft", "energy_above_hull_meV_per_atom": 0, "magnetic_order": "ferromagnetic", "kind_of_order_is_decided_in_this_method": false}, "notes_on_the_results": {"notes": ["In 10²¹ V/m², Vzz comes out as +6.45 (asymmetry 0.38) at Yb. That isn't given as a value, since the f shell may be partly filled, and this calculation can't be relied on for which of its orbitals are filled.", "By Löwdin's projections, I1's p orbital along the axis of Vzz holds 1.18 electrons, and the two across it 0.83 each on average; I2's p orbital along the axis of Vzz holds 1.14 electrons, and the two across it 0.83 each on average; I3's p orbital along the axis of Vzz holds 1.14 electrons, and the two across it 0.84 each on average. These counts move charge from anions to cations, so they compare only between sites with like neighbours, and to about 0.03 electron. In our tests such counts followed large changes of a gradient, but not always those of about 10%.", "Where the asymmetry is near 1, Vzz's sign and axis say little.", "The remaining notes are on the crystal's structure and ground state.", "The magnetic order is undecided, since the lowest states are too close to rank with confidence.", "The ground state's band edges weren't searched for again with spin–orbit coupling, so its gap with that may be too wide."]}, "run_times": {"this_property": ["r²SCAN+rVV10 single point with electric field gradients (38 atoms, 90 k-points, spin-polarised): 3.5 min on 16 vCPUs (AMD EPYC).", "r²SCAN+rVV10 single point (38 atoms, 90 k-points, spin-polarised): 5.3 min on 16 vCPUs (AMD EPYC).", "Together these used 2.4 vCPU-hours."]}}